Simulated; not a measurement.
{"title": "CCl₄ breaking its C–Cl bond, on bare CoSi₂(111), ending in a Si–Co–Si trilayer", "sort": "an etchant's dissociation", "process": "chemical etching, by neutral molecules or atoms in a vacuum, with no ions, light or solvent", "equation": "the surface + CCl₄(g) → CCl₃ (near the surface, with no covalent bond to it) + Cl (on 1 Co and 1 Si)", "notation": "A star marks an atom that is bound to the rest of the solid, a dot a dangling bond, and (g) one molecule or atom in the gas.", "surface": "bare CoSi₂(111), ending in a Si–Co–Si trilayer.", "molecules": ["CCl₄, carbon tetrachloride"], "series": [{"series": "A molecule breaks one of its bonds on a bare surface (the surface: bare CoSi₂(111), ending in a Si–Co–Si trilayer)", "what_changes": "the etchant", "here": "CCl₄"}, {"series": "A molecule breaks one of its bonds on a bare surface (the etchant: CCl₄)", "what_changes": "the surface and its site", "here": "bare CoSi₂(111), ending in a Si–Co–Si trilayer"}], "method": {"slab": "The slab was cut from the bulk crystal, with 3 Si–Co–Si trilayers. The lowest is held at the bulk's places. For this record DFT relaxed all but the 27 held atoms of the slab's 81 (Co₂₇Si₅₄), in a periodic cell of 11.26 by 11.26 Å at 120° (1.10 nm²) that is 25 Å high.", "dft": "Plane-wave PAW DFT, with a cutoff of 510 eV (around which the plane waves fade out), a 3×3 mesh of k-points shifted from Γ by 0.5 and 0.5 of a step, Gaussian smearing of 0.2 eV and a dipole correction. Each gas is one molecule in a box, at the same cutoff. Structures were converged on r²SCAN+rVV10's own forces, to 0.03 eV/Å unless a doubt says otherwise, by our optimiser, in which a learned potential only chooses the next point. Each energy is then a single point with a search for lower electronic states, magnetic ones included. The values in rev-vdW-DF2 and RPBE are such single points on r²SCAN+rVV10's structures, and not those methods' own minima or saddles. RPBE has no dispersion term, so can put a state that dispersion binds, as it does a large adsorbed molecule, far too high.", "search": "Paths were searched with the potential PET-MAD (PET-MAD-S 1.6, learned from r²SCAN without spin), with D3(BJ) added. From 6 choices of reacting atoms it relaxed 94 poses with the bonds half made, tried to climb from 16 of them to saddles, and drove the bonds from 10 other starts, and found 21 paths, repeats included. The choices were of these sorts: with only Cl drawn to Si; with only Cl drawn to Co; with Cl drawn to Co and C to Si; with Cl drawn to Si and C to Co; with Cl drawn to Si and C to Si; with Cl drawn to Co and C to Co. 7 of the lowest paths were then tried in DFT. The record gives one that runs downhill from the gas if there is one, and otherwise the lowest, preferring those without side reactions. Each saddle has a negative curvature in DFT, and was followed down on both sides. A lower path, or another reaction altogether, may exist. Any barrier between the gas and the path's start wasn't searched for in DFT. Beside those counts, a second search from 34 new starts, with another learned potential, offered DFT two further paths. The lowest product was sought from poses of the whole gas, and then by 595 relaxations in another learned potential, with the fragments set down at random sites or as in like cases' products. DFT relaxed 3 of the forms that those searches gave. The times that are listed leave out those searches' runs on the potentials.", "zero_point_terms": "They are harmonic, from the vibrations of 12 atoms at and around the reacting bonds, with all the others held.", "warnings": "The optimiser's points go through the program's interface for dynamics, which can warn of a trajectory's energy whenever the search jumps to an unrelated structure. A real change of electronic state at a given structure shows against its single point, and is then listed as a doubt."}, "known_errors": ["This sort of step hasn't been checked against measurements. Where 17 saddles from the same search were set against experiments, mostly for small molecules on silicon and metals, r²SCAN+rVV10's energy from the gas was off by 0.38 eV on average (70% of their mean size), and too low in 16. In a related check of 14 measured bonds of H, O, Cl and I atoms to metals, r²SCAN+rVV10 overbound by a mean 12% (28% in the four with a halogen), where RPBE erred by 5%.", "In a random 44 steps with a whole barrier, a harder search from another seed moved that by a mean 0.04 eV (3%), and lowered no highest saddle by over 0.05 eV, but in two it found only a barrier 0.3 or 0.5 eV (5 or 48%) higher. Of eight with a partial or stray path, it lowered one by 1.05 eV (75% of those barriers' mean). Of 11 with no barrier, it gave a saddle in one. ", "Energies are electronic ones, extrapolated to no smearing, with no zero-point, thermal or entropy terms and no spin–orbit coupling. They hold for this slab and coverage, and the slab's size wasn't varied for this case."], "doubts": ["Some of these results are doubtful; see the notes after them."], "reacting_bonds": {"mechanism_searched": "One C–Cl bond parts. The halves were drawn towards open atoms of the surface, but are free to end anywhere, or to part further.", "site_and_mechanism": "with Cl drawn to Si and C to Co", "bonds_to_break": ["Cl83–C82"], "pairs_that_the_search_drew_together": ["Si73–Cl83", "Co64–C82"]}, "outcome": "One saddle was found on the path. The lowest product found with no other bond of the gas parted is CCl₃ (on 1 Si) + Cl (on 1 Co and 1 Si).", "values": [{"quantity": "barrier", "definition": "The energy of the saddle less that of the path's start.", "eV": {"r²SCAN+rVV10": 0.13, "rev-vdW-DF2": 0.17, "RPBE": 0.33}, "agreement": "The slab's 2 methods with dispersion span 0.04 eV, or 31% of r²SCAN+rVV10's value.", "zero_point_term_to_add_eV": {"r²SCAN+rVV10": -0.01}}, {"quantity": "saddle's energy from the gas", "definition": "The energy of the saddle less that of the reactants apart. It's negative where the saddle lies below the gas's level.", "eV": {"r²SCAN+rVV10": -0.28, "rev-vdW-DF2": -0.2, "RPBE": 0.57}, "agreement": "The slab's 2 methods with dispersion agree on the sign, and span 0.08 eV, or 29% of r²SCAN+rVV10's value. RPBE, without dispersion, has the opposite sign to r²SCAN+rVV10.", "zero_point_term_to_add_eV": {"r²SCAN+rVV10": 0.0}}, {"quantity": "reverse barrier", "definition": "The energy of the saddle less that of the path's end.", "eV": {"r²SCAN+rVV10": 0.73, "rev-vdW-DF2": 0.43, "RPBE": 0.5}, "agreement": "The slab's 2 methods with dispersion span 0.30 eV, or 41% of r²SCAN+rVV10's value.", "zero_point_term_to_add_eV": {"r²SCAN+rVV10": 0.0}}, {"quantity": "largest rise", "definition": "Each method's own largest rise from one state to a later one, between the reactants and the products, among the states that it calculated. In r²SCAN+rVV10 it's from the path's start to the saddle.", "eV": {"r²SCAN+rVV10": 0.13, "rev-vdW-DF2": 0.17, "RPBE": 0.57}, "agreement": "The slab's 2 methods with dispersion span 0.04 eV, or 31% of r²SCAN+rVV10's value.", "zero_point_term_to_add_eV": {"r²SCAN+rVV10": -0.01}}, {"quantity": "adsorption energy", "definition": "The energy of the path's start less that of the reactants apart. It's negative where the gas binds, before it reacts. Only places near the reacting sites were searched.", "eV": {"r²SCAN+rVV10": -0.41, "rev-vdW-DF2": -0.37, "RPBE": 0.24}, "agreement": "The slab's 2 methods with dispersion agree on the sign, and span 0.04 eV, or 10% of r²SCAN+rVV10's value. RPBE, without dispersion, has the opposite sign to r²SCAN+rVV10.", "zero_point_term_to_add_eV": {"r²SCAN+rVV10": 0.01}}, {"quantity": "reaction energy", "definition": "The energy of the path's end less that of the reactants apart. It's negative where the step releases energy. The product is the minimum in which this path ends, and may not be the lowest.", "eV": {"r²SCAN+rVV10": -1.0, "rev-vdW-DF2": -0.63, "RPBE": 0.07}, "agreement": "The slab's 2 methods with dispersion agree on the sign, and span 0.37 eV, or 37% of r²SCAN+rVV10's value. RPBE, without dispersion, has the opposite sign to r²SCAN+rVV10.", "zero_point_term_to_add_eV": {"r²SCAN+rVV10": 0.0}}, {"quantity": "reaction energy to the lowest product found", "definition": "The energy of the same bond's splitting, to the lowest product of a separate search over sites and conformers, which a learned potential proposed and DFT relaxed. No path to that product was calculated. This case's series take this value. In it C82 is bonded to Cl86, Cl85, Cl84 and Si74; Cl83 is bonded to Si73 and Co64.", "eV": {"r²SCAN+rVV10": -2.58, "rev-vdW-DF2": -2.15, "RPBE": -0.89}, "agreement": "The slab's 2 methods with dispersion agree on the sign, and span 0.43 eV, or 17% of r²SCAN+rVV10's value. RPBE, without dispersion, has the same sign as r²SCAN+rVV10."}], "rate_constants": {"about": "log₁₀ of rates in s⁻¹ over one saddle at one site, by harmonic transition-state theory. Each takes its method's energies, and r²SCAN+rVV10's quantum vibrations of the atoms that the zero-point terms cover, with those under 50 cm⁻¹ raised to that. The spread is that of the methods with dispersion. It isn't the whole error, since tunnelling, other paths, anharmonic motion and the other atoms' entropy are left out. None is given where a barrier is too low for the theory, or from a molecule that the method binds by under 3kT. They haven't been checked against measurements, and aren't rates of growth or etching.", "tables": [{"of": "From the gas over the saddle. It's for a free site and an ideal gas at 1 Torr, and holds while adsorbed molecules mostly desorb again. None is given where they would mostly fill the site.", "rates": [{"celsius": 25, "log10_per_second": {"r²SCAN+rVV10": null, "rev-vdW-DF2": 4.2, "RPBE": -8.7}}, {"celsius": 250, "log10_per_second": {"r²SCAN+rVV10": 4.0, "rev-vdW-DF2": 3.2, "RPBE": -4.1}, "spread_in_decades": 0.8}, {"celsius": 600, "log10_per_second": {"r²SCAN+rVV10": 3.4, "rev-vdW-DF2": 2.9, "RPBE": -1.5}, "spread_in_decades": 0.5}]}, {"of": "From the path's start over the saddle. The molecule can desorb instead, so this doesn't rank gases by how readily they react.", "rates": [{"celsius": 25, "log10_per_second": {"r²SCAN+rVV10": 10.2, "rev-vdW-DF2": 9.5, "RPBE": null}, "spread_in_decades": 0.7}, {"celsius": 250, "log10_per_second": {"r²SCAN+rVV10": 11.1, "rev-vdW-DF2": 10.7, "RPBE": null}, "spread_in_decades": 0.4}, {"celsius": 600, "log10_per_second": {"r²SCAN+rVV10": 11.6, "rev-vdW-DF2": 11.4, "RPBE": null}, "spread_in_decades": 0.2}]}, {"of": "Backwards from the path's end over the saddle.", "rates": [{"celsius": 25, "log10_per_second": {"r²SCAN+rVV10": -0.6, "rev-vdW-DF2": 4.5, "RPBE": 3.3}, "spread_in_decades": 5.1}, {"celsius": 250, "log10_per_second": {"r²SCAN+rVV10": 4.6, "rev-vdW-DF2": 7.5, "RPBE": 6.8}, "spread_in_decades": 2.9}, {"celsius": 600, "log10_per_second": {"r²SCAN+rVV10": 7.4, "rev-vdW-DF2": 9.2, "RPBE": 8.8}, "spread_in_decades": 1.8}]}]}, "states": {"about": "All of these are r²SCAN+rVV10's, unless a key names another method. An atom's number is its place in the cell, and a bonded neighbour is any atom within about 1.3 times the sum of the covalent radii, which at a saddle can be a mere contact. Energies count from the surface before the step, with any arriving gas far away. An imaginary wavenumber is from DFT's curvature along a direction that the optimiser's model gave, so its size is a lower limit. Bader's charges are left out where their basins were doubtful, and on a slab with covalent bonds between like atoms, where their signs can mislead. Löwdin's are on another scale, and are too positive by the electrons that their orbitals miss, as their mean shows. Atoms' moments are Hirshfeld's. Where a molecule has no bound empty level, its LUMO is a state of its box. A d band's centre is taken from 10 eV below the Fermi level to 5 eV above. The dipole is the whole cell's, and is positive where its positive end is on top.", "in_order": [{"state": "the surface before the step", "is": "a minimum", "bonded_neighbours_Å": {"Co64": "Si75 2.26, Si81 2.27, Si73 2.27, Si48 2.30, Si61 2.30, Si63 2.31, Si55 2.31", "Si73": "Co65 2.26, Co68 2.26, Co64 2.27, Si56 2.60, Si61 2.60, Si55 2.61"}, "loewdin_charges_e": {"Co64": 0.38, "Si73": -0.08, "mean of all atoms": 0.12}, "work_function_eV": 5.33, "d_band_centres_from_the_fermi_level_eV": {"Co64": -1.5}, "dipole_e_Å": -0.06}, {"state": "the arriving gas", "is": "a molecule of CCl₄", "lengths_Å": {"Cl83–C82": 1.77}, "bonded_neighbours_Å": {"C82": "Cl84 1.77, Cl85 1.77, Cl83 1.77, Cl86 1.77", "Cl83": "C82 1.77"}, "loewdin_charges_e": {"C82": 0.1, "Cl83": 0.04, "mean of all atoms": 0.05}, "homo_lumo_gap_eV": {"r²SCAN+rVV10": 5.31}}, {"state": "the path's start", "is": "a minimum", "energy_eV": -0.41, "lengths_Å": {"Cl83–C82": 1.78, "Si73–Cl83": 3.83, "Co64–C82": 4.52}, "bonded_neighbours_Å": {"Co64": "Si75 2.27, Si73 2.27, Si81 2.27, Si48 2.28, Si61 2.30, Si55 2.30, Si63 2.30", "Si73": "Co65 2.26, Co68 2.26, Co64 2.27, Si61 2.59, Si56 2.59, Si55 2.60", "C82": "Cl85 1.77, Cl84 1.77, Cl86 1.77, Cl83 1.78", "Cl83": "C82 1.78"}, "loewdin_charges_e": {"Co64": 0.37, "Si73": -0.07, "C82": 0.09, "Cl83": 0.05, "mean of all atoms": 0.11}, "work_function_eV": 5.2, "dipole_e_Å": 0.01}, {"state": "the saddle", "is": "a saddle", "energy_eV": -0.28, "lengths_Å": {"Cl83–C82": 1.92, "Si73–Cl83": 2.51, "Co64–C82": 4.43}, "imaginary_wavenumber_per_cm": 113, "bonded_neighbours_Å": {"Co64": "Si73 2.26, Si75 2.27, Si48 2.27, Si81 2.29, Si61 2.29, Si63 2.30, Si55 2.30", "Si73": "Co68 2.24, Co64 2.26, Co65 2.26, Cl83 2.51, Si61 2.55, Si56 2.57, Si55 2.58", "C82": "Cl86 1.75, Cl84 1.75, Cl85 1.75, Cl83 1.92", "Cl83": "C82 1.92, Si73 2.51"}, "loewdin_charges_e": {"Co64": 0.35, "Si73": 0.04, "C82": 0.06, "Cl83": 0.08, "mean of all atoms": 0.11}, "work_function_eV": 4.8, "dipole_e_Å": 0.25}, {"state": "the path's end", "is": "a minimum", "energy_eV": -1.0, "lengths_Å": {"Cl83–C82": 3.8, "Si73–Cl83": 2.16, "Co64–C82": 4.65}, "bonded_neighbours_Å": {"Co64": "Si73 2.23, Si48 2.27, Si75 2.28, Si61 2.29, Si63 2.29, Si81 2.30, Si55 2.30", "Si73": "Cl83 2.16, Co68 2.22, Co64 2.23, Co65 2.33, Si55 2.55, Si56 2.58, Si61 2.59", "C82": "Cl85 1.70, Cl84 1.70, Cl86 1.71", "Cl83": "Si73 2.16, Co65 2.39"}, "loewdin_charges_e": {"Co64": 0.35, "Si73": 0.17, "C82": -0.06, "Cl83": -0.15, "mean of all atoms": 0.11}, "moments_muB": {"cell": 0.87, "Co64": 0.01, "Si73": 0.0, "C82": 0.54, "Cl83": 0.0}, "work_function_eV": 5.01, "dipole_e_Å": 0.13, "other_bonds_since_the_reactants": "Co65–Cl83 formed"}]}, "structures": {"about": "Positions in Å of the reacting groups and the atoms that hold them, with the vacuum along +z. The minima and saddles are r²SCAN+rVV10's. The slab is periodic in its plane, so two bonded atoms may be printed a cell apart.", "the path's start": "Si48 0.00 6.50 10.60; Si55 1.90 7.58 12.14; Si56 0.01 10.83 12.14; Si61 -1.87 7.58 12.14; Si63 0.01 4.32 12.14; Co64 0.01 6.50 12.88; Co65 -1.87 9.75 12.93; Co68 1.89 9.75 12.93; Si73 0.01 8.66 13.56; Si75 1.88 5.42 13.56; Si81 -1.87 5.42 13.56; C82 0.01 6.43 17.39; Cl83 -1.48 7.16 16.76; Cl84 0.12 4.75 16.85; Cl85 -0.02 6.49 19.16; Cl86 1.42 7.34 16.79", "the saddle": "Si48 0.01 6.49 10.56; Si55 1.92 7.57 12.13; Si56 0.01 10.85 12.14; Si61 -1.88 7.57 12.15; Si63 0.01 4.31 12.13; Co64 0.02 6.49 12.84; Co65 -1.88 9.75 12.86; Co68 1.88 9.74 12.90; Si73 0.00 8.65 13.48; Si75 1.88 5.42 13.56; Si81 -1.87 5.41 13.56; C82 0.13 7.64 17.12; Cl83 -0.84 8.70 15.85; Cl84 -0.47 6.00 17.01; Cl85 -0.18 8.34 18.69; Cl86 1.82 7.72 16.69", "the path's end": "Si48 0.00 6.49 10.53; Si55 1.95 7.56 12.12; Si56 0.00 10.82 12.16; Si61 -1.88 7.60 12.16; Si63 0.00 4.31 12.12; Co64 0.03 6.50 12.80; Co65 -1.90 9.76 13.10; Co68 1.90 9.74 12.86; Si73 0.10 8.61 13.50; Si75 1.90 5.41 13.53; Si81 -1.86 5.41 13.53; C82 0.26 6.38 17.44; Cl83 -1.02 9.21 15.25; Cl84 -0.45 5.06 16.64; Cl85 -0.75 7.37 18.39; Cl86 1.61 7.12 16.70"}, "notes_on_the_results": {"doubts": ["A lower electronic state turned up at the path's end, and was relaxed there. The path itself was followed in a higher one."]}, "run_times": ["search for the step's paths with the learned potential PET-MAD and D3(BJ) (86 atoms): 2,093 s on 16 vCPUs (AMD EPYC).", "starts for a second search with the learned potential PET-MAD and D3(BJ) (86 atoms): 398 s on 8 vCPUs (AMD EPYC).", "searches for saddles and their ends with a learned potential, and not DFT (86 atoms): 23 s on one shared H100.", "single points on a second search's paths with the learned potential PET-MAD and D3(BJ) (86 atoms): 60 s on 4 vCPUs (AMD EPYC).", "r²SCAN+rVV10 relaxation, with the learned potential PET-MAD choosing the steps, 8 runs (81 to 86 atoms): 96 to 1,021 s each on 16 vCPUs (AMD EPYC, AMD EPYC 9755, Intel Xeon, Intel Xeon 6975P-C, Intel Xeon Platinum 8488C).", "r²SCAN+rVV10 single point, with a search for lower electronic states, 11 runs (81 to 86 atoms): 382 to 1,371 s each on 16 vCPUs (AMD EPYC, AMD EPYC 9755, Intel Xeon, Intel Xeon 6975P-C).", "r²SCAN+rVV10 relaxation of a molecule in the DFT code, with the learned potential PET-MAD choosing the steps (5 atoms): 13 s on 8 vCPUs (AMD EPYC).", "r²SCAN+rVV10 single point of a molecule in the DFT code, with a search for lower electronic states (5 atoms): 16 s on 8 vCPUs (AMD EPYC).", "r²SCAN+rVV10 search for saddles and their ends in the DFT code, with the learned potential PET-MAD choosing the steps (86 atoms): 3,858 s on 16 vCPUs (Intel Xeon 6975P-C).", "rev-vdW-DF2 single point, with a search for lower electronic states, 2 runs (81 to 86 atoms): 380 to 424 s each on 16 vCPUs (AMD EPYC, AMD EPYC 9755).", "RPBE single point, with a search for lower electronic states, 2 runs (81 to 86 atoms): 355 to 638 s each on 16 vCPUs (AMD EPYC 9755, Intel Xeon).", "rev-vdW-DF2 single point of a molecule in the DFT code, with a search for lower electronic states (5 atoms): 15 s on 8 vCPUs (AMD EPYC).", "RPBE single point of a molecule in the DFT code, with a search for lower electronic states (5 atoms): 16 s on 8 vCPUs (Intel Xeon).", "rev-vdW-DF2 single points on 3 structures in the DFT code, with a search for lower electronic states (86 atoms): 860 s on 16 vCPUs (AMD EPYC).", "RPBE single points on 3 structures in the DFT code, with a search for lower electronic states (86 atoms): 583 s on 16 vCPUs (AMD EPYC).", "r²SCAN+rVV10 force constants by finite differences in the DFT code, 4 runs (81 to 86 atoms): 1,249 to 4,420 s each on 16 vCPUs (AMD EPYC, Intel Xeon).", "r²SCAN+rVV10 force constants by finite differences in the DFT code (5 atoms): 65 s on 8 vCPUs (AMD EPYC)."]}